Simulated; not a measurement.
{"formula": "Ca3Ir", "space_group": "Pnma", "property": "Mössbauer parameters", "of": {"nucleus": "193Ir"}, "method": {"name": "r²SCAN", "program": "dft", "known_error": "These runs use's own PAW data, which differ from the ground state's."}, "notes": ["Spin–orbit coupling is left out, which can move the gradients at and beside Ir. In our tests it moved some heavy elements' by next to nothing, and Bi's in Bi₂Se₃ by over half."], "structure": {"cell": {"a": 7.757, "b": 9.252, "c": 6.412}, "sites": [["Ca", "4c", 0.0426, 0.25, 0.1384], ["Ca", "8d", 0.166, 0.0667, 0.6573], ["Ir", "4c", 0.3733, 0.25, 0.9564]], "relaxed_in": "r²SCAN", "starting_structure": "a calculated one from the Alexandria database"}, "values": {"sites": {"Ir": {"isomer_shift_mm_per_s": 2.2, "quadrupole_splitting_mm_per_s": 1.36, "Vzz_1e21_V_per_m2": 8.79, "asymmetry": 0.08, "Vzz_axis": "along a"}}}, "ground_state": {"method": "r²SCAN", "program": "dft", "energy_above_hull_meV_per_atom": 0, "magnetic_order": null}, "notes_on_the_results": {"notes": ["The parameters are for atoms at rest. Velocities are for the γ ray of 73 keV. The splitting has the sign of eQVzz, for the ground level's tabulated quadrupole moment Q of +751 mb (Stone, IAEA, INDC(NDS)-0833, 2021).", "By Löwdin's projections in the DFT code, Ir's d orbitals hold 8.42 electrons, and dxy + dx²−y² − (dxz + dyz)/2 − dz² is −0.02, with z along the axis of Vzz. These counts move charge from anions to cations, so they compare only between sites with like neighbours, and to about 0.03 electron. A positive imbalance makes Vzz more positive, but uneven p orbitals, which aren't counted, often outweigh it.", "The isomer shift is against Ir metal, from the density at the nucleus by a straight line that is fitted to the measured shifts of 7 sites. So few sites make the known error itself unsure, and five of them are complex ions, which we calculated in salts of our own choice."]}, "run_times": {"this_property": ["r²SCAN single point with electric field gradients (16 atoms, 420 k-points): 62 s on 4 vCPUs (Intel Xeon).", "r²SCAN single point with electric field gradients on a coarser k-mesh as a check (16 atoms, 200 k-points): 69 s on 4 vCPUs (Intel Xeon).", "r²SCAN single point (16 atoms, 200 k-points): 19 s on 16 vCPUs (AMD EPYC).", "Together these used 14 vCPU-minutes."]}}